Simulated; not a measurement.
{"formula": "Mg2AgN", "space_group": "Cmcm", "property": "band gap", "method": {"name": "HSE06, without phonons or spin–orbit coupling", "program": "dft", "known_error": "In our tests HSE06 closed several narrow gaps, of up to 0.3 eV, and an optical one of 0.75 eV. A zero can also be false where the real crystal has a lower symmetry."}, "notes": ["The calculation keeps the crystal's symmetry, so it could miss a gap that needs orbitals or charges to order, or atoms to pair."], "values": {"band_gap_eV": 0.0}, "structure": {"cell": {"a": 3.141, "b": 17.721, "c": 4.273}, "sites": [["Mg", "4c", 0, 0.1201, 0.25], ["Mg", "4c", 0, 0.2784, 0.25], ["Ag", "4c", 0, 0.4536, 0.25], ["N", "4c", 0, 0.6979, 0.25]], "relaxed_in": "r²SCAN", "starting_structure": "a guess, made by putting other elements into a known structure and scaling its cell"}, "ground_state": {"method": "r²SCAN", "program": "dft", "energy_above_hull_meV_per_atom": 152, "band_gap_eV": 0.0, "magnetic_order": "none"}, "run_times": {"this_property": ["HSE06 single point with band energies (8 atoms, 189 k-points, bands at 10 k-points): 22 s on 16 vCPUs (AMD EPYC).", "HSE06 single point (8 atoms, 189 k-points): 15 s on 16 vCPUs (AMD EPYC).", "Together these used 9.9 vCPU-minutes."]}}